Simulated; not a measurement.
{"formula": "CdTe", "space_group": "F-43m", "property": "relaxed structure and ground state", "method": {"name": "rev-vdW-DF2", "program": "VASP 6.6.1", "in_general": "The crystal is relaxed with density functional theory in VASP, a plane-wave PAW code, using rev-vdW-DF2, a nonlocal van der Waals functional, with spin. DFT starts from a learned potential's guess (PET-MAD or PET-OMat) where that lies near the starting structure, and from the starting structure too where the guess goes far. A few collinear magnetic orders are tried wherever a moment survives, and the relaxation keeps the starting symmetry unless such an order lowers it. All this is at 0 K, for perfectly ordered crystals, without zero-point energy, spin–orbit coupling or a Hubbard U. VASP gives the energies, forces and stresses, and our own optimiser moves the atoms and the cell, with the stress corrected for the finite cutoff.", "caveats": ["Spin–orbit coupling, which is left out, may narrow or close this gap. In our tests on 257 tellurides, pooled over methods from PBE and r²SCAN to hybrids and G₀W₀, it took 0.2 eV off the gap in the median, and up to 0.6."]}, "structure": {"cell": {"a": 6.556}, "sites": [["Cd", "4a", 0, 0, 0], ["Te", "4c", 0.25, 0.25, 0.25]], "relaxed_in": "rev-vdW-DF2", "starting_structure": "a measured one from the Crystallography Open Database", "before_relaxation": {"space_group": "F-43m", "cell": {"a": 6.48}, "sites": [["Cd", "4a", 0, 0, 0], ["Te", "4c", 0.25, 0.25, 0.25]]}}, "values": {"volume_Å3_per_atom": 35.23, "density_g_per_cm3": 5.66, "formation_energy_eV_per_atom": -0.384, "band_gap_eV": 0.52, "least_direct_gap_eV": 0.52, "magnetic_order": "none"}, "measured": ["Measured at an unlisted temperature: a = 6.480 Å (Wyckoff, Crystal Structures, volume 1, 1963; COD 9008840). The relaxed volume is 3.6% larger."], "notes_on_the_results": {"notes": ["Relaxed CdTe: space group F-43m, 2 atoms in the primitive cell, 35.23 Å³ per atom, 5.66 g/cm³", "Neighbours: Cd has 4 Te at 2.84 Å [CdTe₄ tetrahedron]. Te has 4 Cd at 2.84 Å.", "Formation energy: −0.384 eV per atom, from hcp Cd (space group P6_3/mmc) and trigonal Te (space group P3_121).", "Magnetism: no moments survive from a start with parallel spins.", "Band gap (rev-vdW-DF2): 0.52 eV, direct, at Γ. Spin–orbit coupling, which is left out, may narrow or close this gap. In our tests on 257 tellurides, pooled over methods from PBE and r²SCAN to hybrids and G₀W₀, it took 0.2 eV off the gap in the median, and up to 0.6."]}, "run_times": {"this_calculation": ["VASP, rev-vdW-DF2 single point, 2 runs (2 atoms): 17 s (864 k-points) and 18 s (4×4×4 k-mesh, spin-polarised, light settings) on 16 vCPUs.", "The learned potential PET-OMat, finite-difference Hessian to precondition DFT's relaxation, 2 runs (2 atoms): 6 to 8 s each on 4 vCPUs (AMD EPYC).", "VASP, rev-vdW-DF2 relaxation, 2 runs (2 atoms, 3 steps): 32 s (7×7×7 k-mesh) and 39 s (5×5×5 k-mesh) on 16 vCPUs (AMD EPYC).", "VASP, rev-vdW-DF2 single point with band energies (2 atoms, 7×7×7 k-mesh, bands at 74 k-points): 23 s on 16 vCPUs (AMD EPYC).", "Together these used 35 vCPU-minutes."]}}